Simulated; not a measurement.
{"formula": "Cd5TeS4", "space_group": "I-4m2", "property": "point defect", "of": {"defect": "interstitial S"}, "method": {"name": "HSE06 supercell at one k-point, with the atoms held where r²SCAN+rVV10 left them after a search in PBEsol, and corrected for its size", "program": "VASP 6.6.1, with our DFT code for the band gap and the permittivities, and pydefect 0.10.1 for the correction"}, "notes": ["Charges from +2 to −2 were calculated, in a supercell of 50 atoms whose images lie 9.5 Å apart. There, at one mean-value k-point, away from Γ, VASP relaxed 30 defect structures with PBEsol, and then, with r²SCAN+rVV10, the best at each charge that the defect held. A relaxation stops, often at its first step in the second functional, once it is predicted to gain under 4 meV more in the first or 8 meV in the second, and that gain is counted. One that runs out of steps may have up to 50 meV left. The size correction (after Kumagai and Oba) uses a static permittivity of 9.4 to 9.6 by axis.", "Only its likeliest places were calculated, so a lower one may have been missed. Only the nearest neighbours are listed, so longer bonds may be left out.", "The remaining notes are on the crystal's structure and ground state.", "Without spin–orbit coupling, a narrow gap in r²SCAN+rVV10 of a compound of Sb, Te, Hg or Tl can be too wide as well as too narrow.", "With spin–orbit coupling a gap in r²SCAN+rVV10 is usually too narrow, so it needn't be nearer the real one than the gap without."], "caution": "The crystal's structure or ground state is in some doubt; see the notes after the results.", "values": {"host_band_gap_eV": 1.38, "stable_charges": [2, 0], "further_charges_may_be_stable": true, "transition_levels": [{"charges": "+2/0", "above_valence_band_eV": 0.29, "below_conduction_band_eV": 1.09}]}, "structure": {"cell": {"a": 4.256, "c": 29.538}, "sites": [["Cd", "2a", 0, 0, 0], ["Cd", "4e", 0, 0, 0.1896], ["Cd", "4e", 0, 0, 0.4056], ["Te", "2c", 0, 0.5, 0.25], ["S", "4f", 0, 0.5, 0.0472], ["S", "4f", 0, 0.5, 0.6418]], "relaxed_in": "r²SCAN+rVV10", "starting_structure": "a calculated one from the Materials Project"}, "ground_state": {"method": "r²SCAN+rVV10", "program": "our DFT code", "energy_above_hull_meV_per_atom": 23, "magnetic_order": "none"}, "notes_on_the_results": {"notes": ["VASP then ran HSE06 on five of the defect's structures and on the perfect cell, with the atoms held. Those are the states that were stable in r²SCAN or might become so, and the hybrid hasn't tested any other charge. The valence-band top is the perfect cell's highest level, moved by r²SCAN's step from its k-point to the true top, and the gap of 1.4 eV is HSE06's by our DFT code. These values leave out spin–orbit coupling, which narrows the ground state's gap by 0.15 eV.", "As the Fermi level rises through the gap, the defect's charge goes from +2 to 0. (+2/0) lies 0.29 eV above the valence-band top and 1.09 eV below the conduction-band bottom. It takes more than one electron at once, but there the charge +1 lies 0.08 eV higher, so near that a negative U isn't shown. No negative state was found to be stable in the gap.", "Counting from the valence-band top, the study from r²SCAN+rVV10's energies, in the same gap, has (+2/0) at 0.23 eV.", "At a charge of 0, it has 1 Te at 2.38 Å and 2 Cd at 2.48 to 2.53 Å, and one Te atom has moved 1.2 Å away from it. At a charge of +2, it has 1 Te at 2.44 Å and 3 Cd at 2.60 to 2.71 Å, and one Te atom has moved 2.1 Å away from it.", "That near the valence-band top, and at so high a charge, (+2/0) may not lie in the gap at all, given the error of the correction for the cell's size. At charges of +2, 0 and −2, twelve of the structures began with this S exchanged with a nearby Te, or sharing its site. Low-lying results were relaxed at neighbouring charges too. The promising ones were relaxed with r²SCAN+rVV10 too, and were to count only where they lay over 0.05 eV below the best other structure. In VASP's runs with r²SCAN+rVV10, those led to a lower structure than the rest of the search did, by 0.06 eV at +2. At +2 and +1 the hybrid was run both on the best of those structures and on the best other one, and took the lower by its own energies. At +2 this S has taken the place of one Te, and lies 0.48 Å from that site. So the defect is there really S on Te's site, with an interstitial Te 2.44 Å away. At +2 that Te has 1 S at 2.44 Å, 1 Cd at 2.82 Å and 1 Te at 2.82 Å. No barrier between the forms was calculated, so a higher one may persist, with other levels. Not every stable charge has that form, and a level between two forms holds only in equilibrium, since the atoms have to change places. At +2 a structure with this S on Te's site and one with it as an ordinary interstitial are about equally low, so which of them the defect takes is uncertain. At +1 a structure with this S on Te's site and one with it sharing Te's site are about equally low, so which of them the defect takes is uncertain. Once this S has the site of one Te, and that atom lies about 4.3 Å away or more, the two are taken as separate defects, and aren't counted here. Those may together cost less.", "The remaining notes are on the crystal's structure and ground state.", "Learned potentials relaxed some other structures of this formula and put them higher, and DFT didn't calculate them, so one may still be lower."], "on_the_method": {"known_error": "This sort of defect wasn't checked systematically, but donors' levels deeper than 0.1 eV were 0.3 eV from measured ones on average, and anion vacancies' 0.5 eV."}}, "run_times": {"this_property": ["Our DFT code, r²SCAN single point, 2 runs (10 atoms): 16 s (49 k-points) and 19 s (144 k-points) on 4 vCPUs.", "Our DFT code, r²SCAN single point with band energies, 2 runs (10 atoms, 100 k-points): 25 s (bands at 16 k-points) and 37 s (bands at 75 k-points) on 4 vCPUs (AMD EPYC).", "Our DFT code, HSE06 single point with band energies (10 atoms, 81 k-points, bands at 1 k-point): 1.8 min on 16 vCPUs (Intel Xeon).", "Our DFT code, r²SCAN single point with band energies (10 atoms, 81 k-points, bands at 4 k-points): 7 s on 4 vCPUs (AMD EPYC 9R45).", "Our DFT code, r²SCAN DFPT Γ-point phonons, permittivity and Born charges with their ground state (10 atoms, 100 k-points, 675-point k-mesh for the density and further k-points of its own for the field's response): 9 s on one H100 GPU.", "pydefect, finite-size charge corrections, 30 runs: 2 to 4 s each on 4 vCPUs, summing to 73 s.", "Its runs, timed or not, include those on the perfect crystal, and the semilocal search for the defect's structures."]}}